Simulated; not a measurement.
{"formula": "AlO(OH)", "space_group": "Pnma", "property": "the elastic constants, and the bulk, shear and Young's moduli", "method": {"name": "small strains, starting from the crystal as relaxed in r²SCAN", "program": "VASP 6.6.1", "run_in": "r²SCAN", "as_run": ["VASP strained the relaxed crystal, in r²SCAN."], "in_general": "The cell is strained slightly along each independent direction, its atoms are relaxed, and the elastic constants are read from the stresses, in the ground state's own method and magnetic order. The moduli are Hill's means for a dense polycrystal at 0 K. They say how a perfect crystal gives at first, and nothing of when it yields or breaks. Our DFT code, VASP or ABINIT gives the forces and stresses, and our own scripts fit the constants to them. Outside our DFT code they also relax the atoms, and they correct VASP's stress for its cutoff."}, "notes": ["VASP strained the relaxed crystal, in r²SCAN."], "values": {"bulk_modulus_in_GPa": 157, "shear_modulus_in_GPa": 124, "Young's_modulus_in_GPa": 294}, "structure": {"cell": {"a": 9.406, "b": 2.84, "c": 4.393}, "sites": [["Al", "4c", 0.1441, 0.25, 0.047], ["O", "4c", 0.3016, 0.25, 0.7912], ["O", "4c", 0.446, 0.25, 0.3037], ["H", "4c", 0.411, 0.25, 0.0895]], "relaxed_in": "r²SCAN", "starting_structure": "a measured one from the Crystallography Open Database"}, "notes_on_the_results": {"notes": ["Elastic constants in GPa (atoms relaxed under strains of about 1%, x along a and y in the plane of a and b): C₁₁ = 346, C₁₂ = 93.3, C₁₃ = 71.6, C₂₂ = 406, C₂₃ = 47.3, C₃₃ = 262, C₄₄ = 101, C₅₅ = 124, C₆₆ = 134.", "A polycrystal, by Hill's mean: bulk modulus 157 GPa, shear modulus 124 GPa, Young's modulus 294 GPa, Poisson's ratio 0.19."]}, "run_times": {"this_calculation": ["The learned potential PET-OMat, finite-difference Hessian to precondition DFT's relaxation, 7 runs (16 atoms): 10 to 13 s each on 4 vCPUs, summing to 78 s.", "VASP, r²SCAN relaxation in a fixed cell for the elastic constants, 7 runs (16 atoms, 160 k-points): from 1.9 min (2 steps) to 7.0 min (4 steps) on 16 vCPUs, summing to 28 min.", "Together these used 7.5 vCPU-hours."]}}